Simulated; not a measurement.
{"formula": "Ni(VO)2(PO4)2", "space_group": "P2_1/c", "property": "Bader charges", "method": {"name": "r²SCAN+U (U = 2.4 eV on Ni and 1 eV on V), with Bader's analysis of the density", "program": "our DFT code", "known_error": "In our tests on over 100 crystals, our DFT code's and VASP's mean charges of an element differed by 0.01 e in the median, and by about 0.3 e at most, in perchlorates, where our DFT code's match a calculation with all the electrons."}, "notes": ["Sites are numbered by element in the order of the structure's list, and are given only where an element's atoms differ by 0.05 e or more.", "A Bader charge is not an oxidation state: in a salt it's usually smaller, and in an alloy it also counts how the atoms share the space.", "Our own script averages the atoms' charges, and gives any maximum of the density on a bond between two like atoms of a non-metal or metalloid to those atoms.", "The remaining notes are on the crystal's structure and ground state.", "In our tests on oxides, the gap in r²SCAN with a U missed measured ones by 0.5 eV on average, and was about as often too wide as too narrow.", "r²SCAN+U can choose the wrong magnetic order, or give one to a crystal that really has none."], "values": {"mean_charges_e": {"Ni": 1.42, "V": 2.24, "P": 3.9, "O": -1.37}, "charges_of_unlike_sites_e": {"O1": -1.47, "O2": -1.48, "O3": -0.98, "O4": -1.47, "O5": -1.45}, "mean_basin_volumes_Å3": {"Ni": 8.9, "V": 7.2, "P": 2.7, "O": 14.0}}, "structure": {"cell": {"a": 7.278, "b": 7.261, "c": 7.362, "beta": 120.01}, "sites": [["Ni", "2a", 0, 0, 0], ["V", "4e", 0.2596, 0.2226, 0.4589], ["P", "4e", 0.252, 0.6244, 0.2502], ["O", "4e", 0.0552, 0.7478, 0.6469], ["O", "4e", 0.2247, 0.0018, 0.9056], ["O", "4e", 0.231, 0.1576, 0.2307], ["O", "4e", 0.2651, 0.5081, 0.0861], ["O", "4e", 0.4429, 0.7493, 0.8626]], "relaxed_in": "r²SCAN+U (U = 2.4 eV on Ni and 1 eV on V)", "starting_structure": "a calculated one from the Materials Project"}, "ground_state": {"method": "r²SCAN+U", "program": "our DFT code", "energy_above_hull_meV_per_atom": 0, "magnetic_order": "antiferromagnetic"}, "run_times": {"this_property": ["Our DFT code, r²SCAN+U single point with Bader charges (60 atoms, 60 k-points, spin-polarised): 2.0 min on 16 vCPUs (AMD EPYC)."]}}